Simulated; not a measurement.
{"formula": "CaTa4O11", "space_group": "P6_322", "property": "the electronic and static permittivities, Born charges and optical vibrations at Γ", "method": {"name": "the dielectric response, starting from the crystal as relaxed in HSEsol", "program": "our DFT code", "run_in": "HSEsol", "as_run": ["Our DFT code calculated the response to a field and the vibrations at Γ by perturbation theory in HSEsol, for the relaxed crystal. The force constants come from a coarser k-mesh than usual, and are corrected by the change that r²SCAN shows between the two."], "by_quantity": ["birefringence: HSEsol, of the electrons alone, at long wavelengths; in size", "refractive index: HSEsol, of the electrons alone, at long wavelengths"], "in_general": "Perturbation theory gives the electronic permittivity and, except in most magnets, the Born charges. Where it can't take the ground state's functional, another stands in. Harmonic vibrations give the ions' part. Against measurements, r²SCAN's electronic permittivity was typically 5% off (HSE06's 2%), at worst 31% high or 66% low, and the top frequency 3%. Across 120 crystals, r²SCAN's static permittivity was typically 4% off below 20, and 21% above. Our DFT code gives the electrons' response and force constants. A repeat uses VASP. Our own scripts take slopes where runs give only forces or Berry phases, impose symmetry and sum rules, find the modes, and apply Gonze and Lee's formulas."}, "notes": ["Our DFT code calculated the response to a field and the vibrations at Γ by perturbation theory in HSEsol, for the relaxed crystal. The force constants come from a coarser k-mesh than usual, and are corrected by the change that r²SCAN shows between the two."], "values": {"electronic_permittivity": 4.4, "static_permittivity": 32.4, "refractive_index": 2.097, "birefringence": 0.062, "lowest_optical_vibration_at_Γ_in_cm⁻¹": 64, "highest_vibration_at_Γ_without_the_longitudinal_shift_in_cm⁻¹": 932, "highest_vibration_at_Γ_with_the_longitudinal_shift_in_cm⁻¹": 932}, "structure": {"cell": {"a": 6.168, "c": 12.222}, "sites": [["Ca", "2c", "1/3", "2/3", 0.25], ["Ta", "2d", "1/3", "2/3", 0.75], ["Ta", "6g", 0.6395, 0, 0], ["O", "4f", "1/3", "2/3", 0.0345], ["O", "6g", 0.2478, 0, 0], ["O", "12i", 0.0541, 0.435, 0.6557]], "relaxed_in": "HSEsol", "starting_structure": "a measured one from the Crystallography Open Database"}, "notes_on_the_results": {"notes": ["Electronic permittivity ε∞, with the ions held: 4.31 in the plane of a and b and 4.57 along c, with a mean of 4.40. Well below the gap and above the vibrations, the mean gives a refractive index of 2.097, and the birefringence is 0.062, with the higher index for a field along c.", "Born charges in e, as means over directions: Ca +2.51, Ta1 +7.37 (principal values +6.15, +6.15 and +9.82), Ta2 +6.96 (principal values +6.11, +6.57 and +8.20), O1 −2.68 (principal values −3.29, −3.29 and −1.47), O2 −2.82 (principal values −5.28, −2.18 and −0.99), O3 −2.82 (principal values −5.48, −1.96 and −1.04).", "Static permittivity, with the ions free and the cell held: 27.0 in the plane of a and b and 43.2 along c, with a mean of 32.4. Of the 28.0 that the ions add to the mean, 5.70 comes from the vibration at 175 cm⁻¹ (kinetic energy 41% O, 41% Ca and 17% Ta), 4.60 from that at 120 cm⁻¹ (60% Ta, 24% Ca and 16% O) and 3.38 from that at 287 cm⁻¹ (71% O and 29% Ta). The polar vibrations' mean frequency, weighted by what each adds and taken over inverse squares, is 180 cm⁻¹.", "Optical vibrations at Γ, without the longitudinal shift, run from 64 to 932 cm⁻¹, and number 93. The lowest one's kinetic energy is 90% Ta, and the highest one's 100% O. With the field that a long polar wave brings, the polar vibrations reach 929 cm⁻¹ at most, so the highest frequency is still the 932 of one that isn't polar."]}, "run_times": {"this_calculation": ["Our DFT code, HSEsol DFPT Γ-point phonons with their ground state (32 atoms, 18 k-points): 30 min on 32 vCPUs (Intel Xeon).", "Our DFT code, r²SCAN DFPT Γ-point phonons with their ground state, 2 runs (32 atoms): 42 s (18 k-points) and 65 s (32 k-points) on 16 vCPUs (AMD EPYC).", "Our DFT code, HSEsol single point (32 atoms, 18 k-points): 45 s on 16 vCPUs (AMD EPYC).", "Our DFT code, HSEsol DFPT permittivity and Born charges with their ground state (32 atoms, 18 k-points): 3.9 min on 32 vCPUs (AMD EPYC).", "Together these used 19 vCPU-hours."]}}